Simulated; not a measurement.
{"fragment": "CHC(CH)CH", "formula": "C4H3", "face": "hexagonal MoSi₂(10-11)", "about": "Part of a network of reactions for the thermal atomic layer deposition of MoSi2 on itself. The slab was cut from the crystal at rev-vdW-DF2's lattice (a = 4.612, c = 6.600 Å), and is 6.8 Å thick, with its lowest 45% of atoms held and Si outermost. In rev-vdW-DF2 it had the lowest surface energy, by only 0.7%, of 24 endings of 6 low-index faces that aren't polar, each in its smallest cell, at chemical potentials midway between those of the film's equilibria with its two neighbouring solids. In rev-vdW-DF2's tests of this slab with Cl, CO and an adatom, a finer k-mesh than the energies' moved an energy of adsorption by up to 0.02 eV (1.5%), a wider cell (where the site was the same) by 0.02 eV (1.3%), and more held layers by 0.03 eV (2.0%), where the percentages are of those energies' mean size. The solid MoSi2 of a cycle's reactions is the usual form, against which this one's static energy is +0.028 eV an atom in rev-vdW-DF2. The film is taken to be this form of the crystal, though it may grow in another, or be amorphous.", "method": "Plane-wave PAW DFT. rev-vdW-DF2 made the structures and vibrations, from starts that learned potentials proposed, and r²SCAN+rVV10, optB88-vdW and RPBE are single points on those structures. optB88-vdW is close kin to rev-vdW-DF2, so their agreement shows little, and RPBE has no dispersion, so it binds large fragments too weakly. A star marks what is adsorbed. Each fragment is alone in its cell on a clean face, where a film that grows is crowded and rough. Energies are electronic, with no zero-point energy unless they say so. The slab is Mo18Si42, with its lowest 27 atoms held, in a cell of 1.07 nm² by 22.5 Å, with a dipole correction. Its k-mesh is 2×2 shifted for structures and 3×3 for energies, which are extrapolated from a Gaussian smearing of 0.2 eV. Each energy had a search for lower electronic states. rev-vdW-DF2's also tested for a magnet, and the other methods have spin only where it found one. Free molecules and solids were relaxed in rev-vdW-DF2 too, in cells and meshes of their own, and each method has one cutoff for them and the slab. Atoms count as bonded within 1.22 times the sum of their covalent radii plus 0.1 Å, and hollows of different stacking aren't told apart. Wavenumbers are with the slab held still, so by the reduced mass the stretch of a bond to one of its atoms is too low, by up to about half where that atom is much the lighter.", "search": "The learned potential PET-MAD relaxed 112 starts, which were made by docking it at random sites. It then tried 64 changes to the lowest. Another learned potential relaxed 144 more starts. DFT relaxed 4 of the proposed structures.", "known_errors": ["Against 9 binding energies of H, O and small molecules on Ru, Rh and Ir, derived from measurements, the mean absolute error was 0.33 eV (29% of the mean size) in rev-vdW-DF2, 0.49 (43%) in r²SCAN+rVV10, 0.33 (29%) in optB88-vdW and 0.29 (25%) in RPBE. In rev-vdW-DF2, all of them were too strong. RPBE's error is mostly that of NH₃ and two alkanes, which it binds too weakly or not at all. In rev-vdW-DF2, 7 differences between them of over 0.2 eV (0.61 on average) were 25% off, and 100% had the right sign. So rev-vdW-DF2 missed our pass mark (0.2 eV and 25%, with differences under 50% off and 85% right in sign). Trends between faces are barely tested. No measured case had a halogen, a precursor or a large ligand, or was on Mo or a compound.", "A random 75 early fragments were searched again, about three times as hard and from another seed. In rev-vdW-DF2 that found a state over 0.1 eV lower (3% of a mean formation energy) in 6 of them, by at most 0.8 eV. The larger ones among them had had about 50 to 65 starts on PET-MAD, where later ones have 112."], "first_starts_that_became_something_else_on_PET-MAD": {"cyclo[C(CH)CHCH]*": 16, "CHCHCCH*": 4}, "formation_energy_eV": {"reaction": "4 CH4(g) → CHC(CH)CH* + 6.5 H2(g)", "rev-vdW-DF2": 3.93, "r²SCAN+rVV10": 4.4, "optB88-vdW": 3.98, "RPBE": 5.47, "range": "1.54 eV, 35% of their mean size (0.47 eV without RPBE)", "signs": "agree"}, "in_rev-vdW-DF2": {"bonded": "C to 1 Mo and 1 Si (×3); C to 1 Mo", "bonds_to_the_slab_Å": {"C1–Si(s)": [1.84], "C1–Mo(s)": [2.39], "C3–Mo(s)": [2.37], "C4–Si(s)": [1.86], "C4–Mo(s)": [2.4], "C6–Si(s)": [1.88], "C6–Mo(s)": [2.31]}, "own_bonds_Å": {"C1–H2": 1.09, "C1–C3": 1.47, "C3–C4": 1.42, "C4–H5": 1.09, "C3–C6": 1.49, "C6–H7": 1.1}, "bader_charge_e": -2.61, "bader_charges_e": {"C1": -0.89, "H2": 0.04, "C3": -0.07, "C4": -0.86, "H5": 0.05, "C6": -0.91, "H7": 0.03}, "work_function_eV": {"clean": 5.07, "with_it": 4.72}, "d_band_centre_of_the_bonded_atoms_when_clean_eV": -0.19, "largest_move_of_a_slab_atom_Å": 0.66, "wavenumbers_cm-1": "257 332 373 392 437 562 618 639 691 747 789 815 897 1066 1134 1147 1252 1330 2985 3027 3036", "poses_and_their_eV_above_it_on_the_structures_mesh": [["C to 1 Mo and 1 Si (×3); C to 1 Mo", 0.0], ["C to 1 Mo and 1 Si (×2); C to 1 Mo; C to 2 Si", 0.46], ["C to 1 Mo and 1 Si (×2); C to 1 Mo; C to 2 Si", 0.47], ["C to 2 Si (×2); C to 1 Mo and 1 Si (×2)", 0.79]], "structure_Å": "C1 0.00 0.00 0.82; H2 0.00 0.73 1.64; C3 -1.12 -0.95 0.74; C4 -2.39 -0.33 0.86; H5 -2.43 0.58 1.47; C6 -0.87 -2.38 0.41; H7 -0.22 -2.86 1.14; Mo(s) -1.32 0.54 -1.10; Si(s) 1.29 -0.24 -0.48; Si(s) -3.99 -0.99 0.19; Mo(s) 0.09 -2.31 -1.68; Si(s) -2.13 -3.47 -0.45"}, "run_times": ["a search for a fragment's poses with the learned potential PET-MAD (67 atoms): 305 s on 16 vCPUs (AMD EPYC).", "relaxations with a learned potential, and not DFT (67 atoms): 20 s on one shared H100.", "rev-vdW-DF2 relaxation of a slab, 5 runs (60 to 67 atoms): 35 to 90 s each on 16 vCPUs (AMD EPYC, Intel Xeon).", "rev-vdW-DF2 single point on a slab, with a search for lower electronic states, 3 runs (60 to 67 atoms): 17 to 205 s each on 16 vCPUs (AMD EPYC).", "r²SCAN+rVV10 single point on a slab, with a search for lower electronic states, 2 runs (60 to 67 atoms): 61 to 70 s each on 16 vCPUs (AMD EPYC).", "optB88-vdW single point on a slab, with a search for lower electronic states, 2 runs (60 to 67 atoms): 94 to 101 s each on 16 vCPUs (Intel Xeon).", "RPBE single point on a slab, with a search for lower electronic states, 2 runs (60 to 67 atoms): 21 to 34 s each on 16 vCPUs (AMD EPYC, Intel Xeon).", "rev-vdW-DF2 force constants of an adsorbate by finite differences in the DFT code, 2 runs (67 atoms): 142 to 282 s each on 16 vCPUs (AMD EPYC)."]}